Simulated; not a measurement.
{"formula": "BaZnAs2", "space_group": "I4/mmm", "property": "Bader charges", "method": {"name": "r²SCAN+rVV10, with Bader's analysis of the density", "program": "our DFT code", "known_error": "In our tests on over 100 crystals, our DFT code's and VASP's mean charges of an element differed by 0.01 e in the median, and by about 0.3 e at most, in perchlorates, where our DFT code's match a calculation with all the electrons."}, "notes": ["Sites are numbered by element in the order of the structure's list, and are given only where an element's atoms differ by 0.05 e or more.", "A Bader charge is not an oxidation state: in a salt it's usually smaller, and in an alloy it also counts how the atoms share the space.", "Our own script averages the atoms' charges, and gives any maximum of the density on a bond between two like atoms of a non-metal or metalloid to those atoms.", "Electrons between the atoms, as in an electride, count as an atom's unless the density has a maximum there."], "caution": "The crystal's structure or ground state is in some doubt; see the notes after the results.", "values": {"mean_charges_e": {"Ba": 1.3, "Zn": 0.51, "As": -0.9}, "charges_of_unlike_sites_e": {"As1": -0.61, "As2": -1.19}, "mean_basin_volumes_Å3": {"Ba": 26.5, "Zn": 14.2, "As": 28.8}}, "structure": {"cell": {"a": 4.097, "c": 23.391}, "sites": [["Ba", "4e", 0, 0, 0.1125], ["Zn", "4d", 0, 0.5, 0.25], ["As", "4c", 0, 0.5, 0], ["As", "4e", 0, 0, 0.3147]], "relaxed_in": "r²SCAN+rVV10", "starting_structure": "a calculated one from the Alexandria database"}, "ground_state": {"method": "r²SCAN+rVV10", "program": "our DFT code", "energy_above_hull_meV_per_atom": 59, "magnetic_order": "none"}, "notes_on_the_results": {"notes": ["The remaining notes are on the crystal's structure and ground state.", "The ground state's bands, in r²SCAN+rVV10, touch or overlap only slightly, and that functional can close a real gap."]}, "run_times": {"this_property": ["Our DFT code, r²SCAN+rVV10 single point with Bader charges (8 atoms, 576 k-points): 29 s on 4 vCPUs (AMD EPYC)."]}}